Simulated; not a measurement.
{"formula": "Ge", "space_group": "P4_32_12", "property": "lattice thermal conductivity", "of": {"temperature_K": 300}, "method": {"name": "the phonons' Boltzmann equation with three-phonon, four-phonon and isotope scattering, and wave-like tunnelling between branches, on forces from r²SCAN", "program": "The DFT code, phono3py 4.13 and FourPhonon 1.3, with our own scripts for the force constants", "known_error": "In our test of r²SCAN near 300 K on 44 crystals that are bonded in three dimensions, it lay typically 13% above single crystals' measured values and 50% above polycrystals', and one in ten was off by a factor of 2."}, "notes": ["The conductivity is a mean over directions, for the perfect lattice as it is at 0 K, whether or not that survives to this temperature.", "The force constants were fitted to the forces in 118 randomly displaced supercells.", "The strongest bonds set the cubic forces' share, which says little of a loosely held atom.", "The carriers' medians are weighted by the heat that each mode carries, and that of the free path needn't be the product of the other two. These medians follow whichever modes still carry the heat, so more scattering can raise them.", "Branches are counted from the lowest at each wavevector.", "The phonons' mesh has 729 wavevectors, and a listed mode's share of the heat is that of all its equivalent wavevectors together. The modes nearest Γ also stand for the longer waves that the mesh misses, so their shares, and those of the lowest frequencies, depend on the mesh.", "The grains' walls are taken to scatter every phonon. The values by axis within one grain include tunnelling.", "Wavevectors q are in the reciprocal axes of the conventional cell.", "The remaining notes are on the crystal's structure and ground state.", "The measured crystal that matches it was made under high pressure, and may be only metastable at normal pressure.", "A real form can lie above another if it is made at high pressure or temperature. DFT can also misrank two forms, as r²SCAN puts rutile above anatase, and hcp Co above bcc."], "caution": "The crystal's structure or ground state is in some doubt; see the notes after the results.", "values": {"conductivity_W_per_m_K": 18, "conductivity_by_axis_W_per_m_K": {"a": 19, "b": 19, "c": 14}, "isotopically_pure_conductivity_W_per_m_K": 18, "conductivity_in_100_nm_grains_W_per_m_K": 5.4, "conductivity_by_axis_within_one_100_nm_grain_W_per_m_K": {"a": 6.1, "b": 6.1, "c": 3.9}, "frequency_below_which_heat_is_carried_in_100_nm_grains_cm-1": {"50%": 64, "90%": 140}, "percent_of_heat_by_the_lowest_three_branches_in_100_nm_grains": 64, "lattice_thermal_diffusivity_mm2_per_s": 9.5, "isochoric_heat_capacity_MJ_per_m3_K": 1.85, "heat_carriers": {"median_free_path_nm": 380, "median_speed_km_per_s": 2.7, "median_lifetime_ps": 110, "percent_of_heat_capacity_that_carries_half_the_heat": 0.39}, "frequency_below_which_heat_is_carried_cm-1": {"50%": 41, "90%": 82}, "percent_of_heat_by_frequency_cm-1": {"0 to 20": 15, "20 to 40": 30, "40 to 60": 32, "60 to 80": 13, "80 to 100": 2, "100 to 120": 2, "120 to 140": 3, "over 140": 3}, "percent_of_heat_by_branch": {"1": 37, "2": 24, "3": 26, "4": 3, "5": 1, "6": 0, "7 to 36": 10}, "modes_that_carry_the_most_heat": [{"branch": 1, "at": "q = (1/9, 0, 0)", "equivalent_wavevectors": 4, "frequency_cm-1": 17, "speed_km_per_s": 2.7, "lifetime_ps": 1200, "percent_of_heat": 8.6}, {"branch": 3, "at": "q = (1/9, 0, 0)", "equivalent_wavevectors": 4, "frequency_cm-1": 33, "speed_km_per_s": 5.2, "lifetime_ps": 160, "percent_of_heat": 4.3}, {"branch": 3, "at": "q = (1/9, 0, 1/9)", "equivalent_wavevectors": 8, "frequency_cm-1": 40, "speed_km_per_s": 4.8, "lifetime_ps": 110, "percent_of_heat": 4.1}, {"branch": 3, "at": "q = (0, 0, 1/9)", "equivalent_wavevectors": 2, "frequency_cm-1": 21, "speed_km_per_s": 4.0, "lifetime_ps": 630, "percent_of_heat": 4.1}, {"branch": 1, "at": "q = (1/9, 0, 1/9)", "equivalent_wavevectors": 8, "frequency_cm-1": 23, "speed_km_per_s": 2.6, "lifetime_ps": 360, "percent_of_heat": 4.0}, {"branch": 2, "at": "q = (1/9, 0, 1/9)", "equivalent_wavevectors": 8, "frequency_cm-1": 23, "speed_km_per_s": 2.7, "lifetime_ps": 310, "percent_of_heat": 3.6}, {"branch": 3, "at": "q = (1/9, 1/9, 0)", "equivalent_wavevectors": 4, "frequency_cm-1": 43, "speed_km_per_s": 4.7, "lifetime_ps": 160, "percent_of_heat": 3.1}, {"branch": 2, "at": "q = (1/9, 0, 0)", "equivalent_wavevectors": 4, "frequency_cm-1": 19, "speed_km_per_s": 3.0, "lifetime_ps": 320, "percent_of_heat": 3.0}], "heat_capacity_weighted_anharmonic_linewidth_percent_of_frequency": 0.58, "cubic_forces_at_classical_thermal_displacements_percent_of_harmonic": 17, "four_phonon_percent_of_heat_carrying_phonons_scattering": 6, "tunnelling_percent_of_conductivity": 0}, "measured": ["Measured on Ge (diamond cubic, Fd-3m): thermal conductivity 58.6 W/(m K) (298 K).", "Measured on Ge (Fd-3m): thermal conductivity 60 W/(m K) (300 K, handbook value).", "Measured on Ge (diamond, Fd-3m): thermal conductivity 0.59 W/(cm K) (298 K).", "Measured on Ge (diamond, Fd-3m): thermal conductivity 59.9 W/(m K) (300 K).", "Measured on Ge (diamond, Fd-3m): thermal conductivity 0.6 W/(cm K), or 60 W/(m K).", "Measured on Ge (diamond, Fd-3m): thermal conductivity 0.6 W/(cm K) (300 K).", "Measured on Ge (Fd-3m): thermal conductivity 59.9 W/(m K) (near room temperature)."], "structure": {"cell": {"a": 5.948, "c": 7.09}, "sites": [["Ge", "4a", 0.0846, 0.0846, 0], ["Ge", "8b", 0.1272, 0.6692, 0.9944]], "relaxed_in": "r²SCAN", "starting_structure": "a measured one from the Crystallography Open Database"}, "ground_state": {"method": "r²SCAN", "program": "dft", "energy_above_hull_meV_per_atom": 177, "magnetic_order": "none"}, "notes_on_the_results": {"notes": ["The conductivity would be 6% higher without four-phonon scattering, and 1% lower in the relaxation-time approximation.", "Our own correction for the longest sound waves, which phono3py's mesh samples poorly, gives 17% of the conductivity.", "By the fitted force constants, the lowest optical mode at Γ is 60 cm⁻¹, moving the atoms mostly perpendicular to c; and the lowest mode of the waves that double the cell, at Z, is 56 cm⁻¹, moving the atoms mostly perpendicular to c.", "A separate calculation of its harmonic spectrum, by frozen waves, found no imaginary mode at its own wavevectors.", "The remaining notes are on the crystal's structure and ground state.", "Another structure of this formula, a measured one (COD 9011999) in space group Fd-3m, lies 176 meV per atom below the crystal.", "At its size, the gap in r²SCAN is typically 20 to 40% too narrow, by our tests, and can be under half the real one."]}, "run_times": {"this_property": ["Drawing of randomly displaced supercells: 2 s on 4 vCPUs (AMD EPYC).", "r²SCAN single point, 104 runs: from 9 s (48 atoms, 6 k-points) to 40 s (60 atoms, 18 k-points) on 16 vCPUs (AMD EPYC), summing to 28 min.", "r²SCAN single point, 18 runs (36 atoms): from 18 s (2×2×2 k-mesh) to 39 s (9 k-points) on 4 vCPUs (AMD EPYC), summing to 8.5 min.", "phono3py and FourPhonon, phonon Boltzmann transport with three-phonon scattering and randomly sampled four-phonon processes, after a fit of force constants to given forces (12 atoms, 729 three-phonon q-points): 5.7 min on 16 vCPUs (AMD EPYC).", "Together these used 9.5 vCPU-hours."]}}